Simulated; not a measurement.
{"formula": "RbAg2IrCl6", "space_group": "R-3", "property": "refractive index and optical absorption", "method": {"name": "r²SCAN+rVV10 by independent particles, moved to HSE06's gap, without excitons, local fields, phonons or spin–orbit coupling", "program": "dft", "known_error": "In our tests on 54 crystals with direct gaps over 1.2 eV, it missed the refractive index measured below the gap by 3% on average, while Abbe numbers were about a quarter too high, and absorption near the edge was often only half the measured."}, "notes": ["If p, d or f levels of Ir form a band edge, spin–orbit coupling mixes them, which can brighten a weak or forbidden transition, though not one that parity forbids.", "If this gap lies between the filled and the empty d levels of Ir, excitations within that shell can absorb light far below it.", "The onsets share the error of HSE06's gap. We have no test on such crystals, and in our tests on nine compounds of Pd, Pt or Ir without moments, none an oxide, fluoride or chloride, HSE06 missed the measured gap by 0.3 eV on average, either way.", "Coordinates of k are in the reciprocal axes of the conventional cell.", "The remaining notes are on the crystal's structure and ground state.", "r²SCAN+rVV10 puts Cu's and Ag's filled d levels too high, so such a compound's gap is typically 1 to 2 eV too narrow, and can close."], "caution": "Some of these results are doubtful; see the notes after them.", "values": {"refractive_index_at_long_wavelengths": 1.83, "electronic_permittivity": 3.36, "refractive_index_at_589_nm": 1.87, "refractive_index_at_589_nm_by_polarisation": {"across c": 1.9, "along c": 1.83}, "birefringence_at_long_wavelengths": 0.06, "birefringence_at_589_nm": 0.07, "abbe_number": 29, "onset_of_direct_absorption_at_1_per_μm_eV": 3.79, "onset_above_band_gap_eV": 0.09, "onset_of_direct_absorption_at_10_per_μm_eV": 5.52, "direct_absorption_at_589_nm_per_μm": 0, "efficiency_of_an_ideal_solar_cell_0.5_μm_thick_by_direct_absorption_percent": 0.3}, "structure": {"cell": {"a": 6.661, "c": 21.609}, "sites": [["Rb", "3a", 0, 0, 0], ["Ag", "6c", 0, 0, 0.1753], ["Ir", "3b", 0, 0, 0.5], ["Cl", "18f", 0.0041, 0.2897, 0.563]], "relaxed_in": "r²SCAN+rVV10", "starting_structure": "a calculated one from the Alexandria database"}, "ground_state": {"method": "r²SCAN+rVV10", "program": "dft", "energy_above_hull_meV_per_atom": 37, "magnetic_order": "none"}, "notes_on_the_results": {"notes": ["Every transition is moved up by 1.23 eV, which makes the least direct gap 3.69 eV, as in HSE06. That is also its band gap.", "The transition across r²SCAN+rVV10's least direct gap, at the zone-boundary point k = (0, 0.5, 1), is forbidden or nearly so: its Kane energy 2|p|²/m is under 0.01 eV. The first transition at that point whose mean Kane energy is 1 eV or more lies 2.63 eV higher.", "The polarisations' onsets lie close together: their spread, from where one reaches 1 per μm to where all do, is 0.01 eV.", "Up to 11 eV, the mean ε₂, smoothed by 0.1 eV, has 5 peaks, of which the lowest in energy and the most prominent are 0.54 at 4.0 eV, 4.9 at 6.5 eV, 7.2 at 8.1 eV and 3.1 at 9.1 eV.", "Spin–orbit coupling, which is left out, narrows the least direct gap by 0.07 eV, and may move the onsets by as much."]}, "run_times": {"this_property": ["HSE06 single point with band energies (10 atoms, 50 k-points, bands at 2 k-points): 31 s on 16 vCPUs (Intel Xeon).", "r²SCAN+rVV10 single point with independent-particle optics (10 atoms, 81 k-points, 108 bands, k·p interpolation between the k-points): 20 s on 4 vCPUs (AMD EPYC).", "r²SCAN+rVV10 single point with independent-particle optics (10 atoms, 81 k-points, 1 k-point for the optics, 24 empty bands): 37 s on 4 vCPUs (Intel Xeon).", "Together these used 12 vCPU-minutes."]}}